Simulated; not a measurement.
{"formula": "V4Al5", "space_group": "C2/m", "property": "relaxed structure and formation energy", "method": {"name": "r²SCAN", "program": "dft", "known_error": "On magnetic metals in our tests, it missed measured formation enthalpies by 0.08 eV per atom and volumes by 2% on average. Its competing phases and elements may have used any of our builds. Put on one zero, their energies agreed within 0.13 meV per atom in nine of ten, but about one magnetic run in fifty ended in another state."}, "notes": ["A learned potential took the relaxation's first steps, and DFT finished it. No distortion of lower symmetry was looked for, except any that an order of spins or orbitals brings, so the crystal may be unstable against one.", "In our tests the cohesive energies of 22 transition metals missed by 0.4 eV per atom on average, and a compound carries its elements' errors in proportion.", "The states at the Fermi level are averaged over about 0.1 eV.", "A label such as V1 counts that element's sites, in the structure's order.", "The formation energy is relative to bcc V and fcc Al.", "Our list of phases has no other structure of this formula, so none was compared.", "r²SCAN can give a metal moments that are too large, or that the real one lacks, and can choose the wrong order.", "r²SCAN's large moments on V made several metals' volumes over 5% too large in our tests."], "caution": "Some of these results are doubtful; see the notes after them.", "structure": {"cell": {"a": 9.504, "b": 3.36, "c": 8.817, "beta": 109.51}, "sites": [["V", "4i", 0.0113, 0, 0.3366], ["V", "4i", 0.3475, 0, 0.7787], ["Al", "2a", 0, 0, 0], ["Al", "4i", 0.3306, 0, 0.1211], ["Al", "4i", 0.3318, 0, 0.4388]], "relaxed_in": "r²SCAN", "before_relaxation": {"source": "a calculated one from the Alexandria database", "space_group": "C2/m", "cell": {"a": 9.268, "b": 3.36, "c": 8.876, "beta": 108.72}, "sites": [["V", "4i", 0.0094, 0, 0.3346], ["V", "4i", 0.3511, 0, 0.7762], ["Al", "2a", 0, 0, 0], ["Al", "4i", 0.3304, 0, 0.1246], ["Al", "4i", 0.3329, 0, 0.4405]]}}, "values": {"formation_energy_eV_per_atom": -0.28, "energy_above_hull_meV_per_atom": 68, "cohesive_energy_eV_per_atom": 4.35, "band_gap_eV": 0.0, "states_at_fermi_level_per_eV_per_atom": 0.38, "unenhanced_sommerfeld_coefficient_mJ_per_K2_per_mol_of_atoms": 0.89, "density_g_per_cm3": 4.24, "volume_Å3_per_atom": 14.75, "magnetic_order": "antiferromagnetic", "kind_of_order_is_decided_in_this_method": true, "net_moment_μB_per_formula_unit": 0.0, "dimensions_of_bonding": 3, "is_polar": false, "nearest_neighbours_Å": {"V–V": 2.56, "V–Al": 2.62}, "neighbours": {"V1": "4 V (2 at 2.56, 1 at 2.96 and 1 at 3.22 Å) and 8 Al at 2.64 to 2.93 Å", "V2": "3 V (2 at 2.56 and 1 at 3.22 Å) and 9 Al at 2.62 to 3.08 Å", "Al1": "6 V (4 at 2.62 and 2 at 2.93 Å) and 6 Al (4 at 2.78 and 2 at 2.96 Å)", "Al2": "6 V at 2.68 to 3.08 Å and 6 Al at 2.75 to 2.96 Å", "Al3": "8 V at 2.64 to 2.95 Å and 4 Al (2 at 2.74, 1 at 2.80 and 1 at 3.01 Å)"}, "lowest_mixture_of_other_formulas": [{"formula": "VAl", "space_group": "P2_1/m", "share_of_atoms": 0.778, "formation_energy_eV_per_atom": -0.351, "structure_is_from": "OQMD"}, {"formula": "VAl3", "space_group": "I4/mmm", "share_of_atoms": 0.222, "formation_energy_eV_per_atom": -0.336, "structure_is_from": "the Materials Project"}], "energy_above_that_mixture_meV_per_atom": 68}, "notes_on_the_results": {"notes": ["The hull is built from a list of measured and predicted phases of these elements, in the same method. Most of those were relaxed by a learned potential and then loosely by DFT, which in a few left the potential's cell as it was. Where a further search of such a phase's structure and magnetic order ended lower and lowers the hull, that result counts.", "The relaxed crystal is itself among the listed phases, one from Alexandria.", "Against the structure on which the magnetic orders were first compared, the lowest one's relaxation strains the crystal by up to 2.7% and shifts atoms by up to 0.08 Å."]}, "run_times": {"relaxation_and_ground_state": ["The learned potential PET-OMat, first guess at the structure, which DFT may not use (9 atoms): 9 s on 4 vCPUs (Intel Xeon).", "r²SCAN single point (9 atoms, 100 k-points, spin-polarised): 42 s on 4 vCPUs (AMD EPYC).", "r²SCAN relaxation, 3 runs (spin-polarised): from 20 s (18 atoms, 144 k-points, 8 steps) to 26 s (9 atoms, 288 k-points, 10 steps) on 16 vCPUs (AMD EPYC), summing to 70 s.", "r²SCAN single point (9 atoms, 400 k-points, light settings): 10 s on 4 vCPUs (AMD EPYC).", "r²SCAN single point, 28 runs (spin-polarised): from 6 s (9 atoms, 400 k-points, light settings) to 30 s (18 atoms, 200 k-points, light settings) on 16 vCPUs, summing to 6.4 min.", "r²SCAN single point with band energies (18 atoms, 360 k-points, bands at 252 k-points, spin-polarised): 36 s on 16 vCPUs (AMD EPYC).", "Together these used 2.2 vCPU-hours."]}}